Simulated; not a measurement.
{"formula": "CuSb", "space_group": "Cmcm", "property": "optical response and colour of a metal", "method": {"name": "r²SCAN", "program": "dft", "known_error": "In our tests on 21 metals, its reflectance near 633 nm missed the measured one by 4 percentage points in the median, but by 19 to 28 in copper, TiN and AuAl₂, and in an earlier test by 38 in VN."}, "notes": ["The spectrum is that of independent particles, without local fields or spin–orbit coupling. The free electrons' damping isn't calculated, but taken as 0.1 eV. The transitions between bands are smeared by 0.1 eV, and their lifetimes, which would smooth peaks and dips, are left out.", "r²SCAN puts the filled d bands of Cu too high, so any transitions from them begin too low, in a true metal by some tenths of an eV.", "The lowest plasmon is taken as the first energy at which ε₁ rises through zero with an ε₂ under 2, or under 5 if that zero is sharp. The strongest peak of energy loss can lie far higher. Over 8 eV ε₁ often grazes zero, so the plasmon can be many eV wide, and another zero could have counted. Its energy hasn't been tested against measurement."], "structure": {"cell": {"a": 4.747, "b": 7.894, "c": 4.481}, "sites": [["Cu", "4c", 0, 0.0756, 0.25], ["Sb", "4c", 0, 0.7408, 0.25]], "relaxed_in": "r²SCAN", "starting_structure": "a calculated one from the Alexandria database"}, "values": {"unscreened_plasma_energy_of_free_electrons_eV": 6.3, "least_unscreened_plasma_energy_over_polarisations_eV": 3.11, "polarisation_of_plasmon_and_onset": "along a", "lowest_plasmon_eV": 15.06, "interband_onset_eV": null, "reflectance_percent": {"450 nm": 54, "550 nm": 63, "633 nm": 65, "650 nm": 65}, "permittivity_at_633_nm": {"ε1": -9.4, "ε2": 11}, "interband_ε2": {"0.5 eV": 80, "0.75 eV": 34, "1 eV": 15, "1.25 eV": 14, "1.5 eV": 13, "2 eV": 10, "3 eV": 6.7, "5 eV": 8.1}, "plasmonic_quality_−ε1/ε2_at_633_nm": 0.84, "colour_CIELAB": {"L*": 83, "a*": -2, "b*": 9, "C*": 9}, "sunlight_absorbed_by_an_opaque_piece_percent": 36, "daylight_through_a_10_nm_film_percent": 32, "width_of_hyperbolic_range_eV": 1.44, "absorption_of_a_small_sphere_in_water_um2_per_um3": {"400 to 700 nm": 20, "700 to 1350 nm": 3.7}, "mean_interband_ε2_from_800_to_2500_nm": 26}, "ground_state": {"method": "r²SCAN", "program": "dft", "energy_above_hull_meV_per_atom": 72, "magnetic_order": "none"}, "notes_on_the_results": {"notes": ["A reflectance is a flat surface's at normal incidence, and the colour is that of its mirror reflection in daylight. They and ε are means over polarisations. The film is free-standing, and the sunlight is AM1.5G. The sphere is far smaller than the wavelength, and a value for a range is a mean over photon energy.", "The crystal is so anisotropic that the film is calculated from the whole tensor of ε, and not from its mean. The film's value is the daylight that passes through flat grains which are much wider than the wavelength, averaged over all their orientations, for unpolarised light that falls face on. A single crystal 10 nm thick would pass 22 to 41%, depending on its orientation. A film whose grains are far smaller than its thickness would pass 33%, by Bruggeman's effective medium. We haven't tested either model of the grains against a measured film, and grains of a size between them can give a value outside both.", "The free electrons' plasma energy is 6.30 eV (8.3 along a, 3.1 along b and 6.3 along c). The plasmon is given for light polarised along a, where the crystal conducts best. That polarisation's ε₁ first rises through zero at 3.38 eV, but with an ε₂ of 6.0 that is too damped to count as a plasmon. The lowest zero that is sharp, or has little loss, is the plasmon at 15.06 eV.", "Up to 8 eV, the mean ε₂ of the transitions between bands has a local peak of 19 at 4.0 eV. For light polarised along a, the ε₂ of the transitions between bands is already over 1 at 0.3 eV, the lowest energy that is looked at, so no onset is given. A clear window, in which it stays under 1 just above the plasmon, is looked for only where the plasmon lies under 5 eV.", "At 633 nm, by axis, ε is −22 + 7.7i along a, 10 + 8.1i along b and −17 + 18i along c. Depending on the polarisation, it reflects 87% along a, 34% along b and 73% along c, a contrast of 53 points.", "Between 0.5 and 5 eV, a small sphere of it in water absorbs with its most prominent peak at 2.88 eV, where its cross-section for each volume is 43 μm² per μm³ and ε is −4.0 + 4.0i for the polarisation that absorbs most. By 5 eV that cross-section has risen further, to 63. The sphere's plasmon needs ε₁ near −3.5 and a small ε₂.", "From 1.43 eV to 2.87 eV the crystal is hyperbolic: ε₁ is negative for one polarisation and positive for another, and in both larger in size than ε₂. The loss matters least at 2.76 eV, where ε is −5.9 + 3.7i along a, 11 + 7.1i along b and −5.5 + 7.1i along c. Its lower end is set by the positive ε₁, and just beyond it ε is 8.0 + 8.0i along b. Its upper end is set by the negative ε₁, and just beyond it ε is −4.0 + 4.0i along a.", "The remaining notes are on the crystal's structure and ground state.", "Another structure of this formula, one from Alexandria in space group P6_3/mmc, lies 33 meV per atom below the crystal."]}, "run_times": {"this_property": ["r²SCAN single point with independent-particle optics (4 atoms, 672 k-points, 336-point k-mesh for the optics, 61 bands, k·p interpolation between the k-points): 40 s on 4 vCPUs (Intel Xeon)."]}}